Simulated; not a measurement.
{"formula": "CaGeO3", "space_group": "Pnma", "property": "point defect", "of": {"defect": "Ca on Ge's site"}, "method": {"name": "DD-RSH-CAM supercell at one k-point, with the atoms held where r²SCAN left them after a search in PBEsol (or, for a state with two separate holes, where PBEsol+U then moved them), and corrected for its size", "program": "VASP 6.6.1, with our DFT code for the band gap and the permittivities, and pydefect 0.10.1 for the correction", "known_error": "This sort of defect wasn't checked systematically, but donors' levels deeper than 0.1 eV were 0.4 eV from measured ones on average, and anion vacancies' 0.2 eV. No level for a second hole on a separate O was checked against measurement."}, "notes": ["Charges from 0 to −2 were calculated, in a supercell of 80 atoms whose images lie 10.5 Å apart. There, at one mean-value k-point, away from Γ, VASP relaxed twelve defect structures with PBEsol, and then, with r²SCAN, the best at each charge that the defect held. A relaxation stops, often at its first step in the second functional, once it is predicted to gain under 4 meV more in the first or 8 meV in the second, and that gain is counted. One that runs out of steps may have up to 50 meV left. The size correction (after Kumagai and Oba) uses a static permittivity of 17.1 to 19.0 by axis.", "VASP then ran DD-RSH-CAM on four of the defect's structures and on the perfect cell, with the atoms held. Those are the states that were stable in r²SCAN or might become so, and the hybrid hasn't tested any other charge. The valence-band top is the perfect cell's highest level, moved by r²SCAN's step from its k-point to the true top, and the gap of 5.2 eV is DD-RSH-CAM's by our DFT code. DD-RSH-CAM's share of exact exchange falls from 100% at short range to 24% at long range, which is the inverse of the crystal's electronic permittivity, and is half way between at 0.3 Å.", "In our tests on nine oxides of Zn, Cd or main-group metals, DD-RSH-CAM's gap was always wider than the measured one, by 0.7 eV on average. So this gap may be too wide, and levels may lie nearer one edge or both than is given.", "The remaining notes are on the crystal's structure and ground state.", "A real form can lie above another if it is made at high pressure or temperature. DFT can also misrank two forms, as r²SCAN puts rutile above anatase, and hcp Co above bcc.", "The gap in r²SCAN is typically 20 to 30% too narrow, by our tests."], "caution": "Some of these results are doubtful; see the notes after them.", "structure": {"cell": {"a": 5.285, "b": 7.449, "c": 5.261}, "sites": [["Ca", "4c", 0.035, 0.25, 0.493], ["Ge", "4a", 0, 0, 0], ["O", "4c", 0.4882, 0.25, 0.5676], ["O", "8d", 0.2145, 0.5351, 0.7136]], "relaxed_in": "r²SCAN", "starting_structure": "a calculated one from the Materials Project"}, "values": {"host_band_gap_eV": 5.18, "stable_charges": [0, -1, -2], "further_charges_may_be_stable": true, "transition_levels": [{"charges": "0/-1", "above_valence_band_eV": 1.79, "below_conduction_band_eV": 3.39}, {"charges": "-1/-2", "above_valence_band_eV": 2.07, "below_conduction_band_eV": 3.1}]}, "ground_state": {"method": "r²SCAN", "program": "our DFT code", "energy_above_hull_meV_per_atom": 65, "magnetic_order": "none"}, "notes_on_the_results": {"notes": ["At a charge of 0, DD-RSH-CAM was also run on a state with two holes on separate O atoms and parallel spins, which PBEsol and r²SCAN seldom keep. For its structure, VASP relaxed the state at a charge of −1 in PBEsol with a Hubbard U of 7 eV on O's 2p shell. It then started a second hole on each of three likely O atoms nearby, in turn, and kept the lowest result. The atoms' moves as that hole settled were added to the structure that the hybrid has at −1, and the atoms were held there. No energy here includes the U. With its holes 3.0 Å apart, and 2.2 and 2.3 Å from the defect, it lies 0.71 eV below the search's own state at a charge of 0, and so is the one that counts. The search's state has no spin, and holds both holes in an O–O bond of 1.51 Å, a peroxide. The search may have missed a peroxide on another pair of O atoms that is lower than either state. That would put the second hole's level further above the valence-band top, and could leave the charge between the two levels unstable. The separate holes were calculated on no other pair of O atoms, nor with opposed spins, so a state with two holes may lie lower than any here. Nor was a third hole started on a further O, which might add a level.", "As the Fermi level rises through the gap, the defect's charge goes from 0 to −1, then −2. (0/−1) lies 1.79 eV above the valence-band top and 3.39 eV below the conduction-band bottom. (−1/−2) lies 2.07 eV above the valence-band top and 3.10 eV below the conduction-band bottom. No positive state was found to be stable in the gap.", "Counting from the valence-band top, the study from r²SCAN's energies, in HSE06's gap of 3.9 eV, has (0/−1) not settled; (−1/−2) at 1.52 eV. That puts (−1/−2) 2.37 eV below HSE06's conduction-band bottom. That study's energy at a charge of −1 isn't plain r²SCAN's, whose self-interaction tends to spread a carrier. The trapped hole's energy is taken from its orbital, as calculated in the same structure without that carrier.", "At a charge of −2, it has 6 O at 2.12 Å, where Ge had 6 O at 1.90 Å. At a charge of −1, with one unpaired electron and 88% of the atoms' spin on two O, it has 6 O at 2.12 to 2.20 Å, where Ge had 6 O at 1.90 Å. At a charge of 0, with two unpaired electrons and 81% of the atoms' spin on three O, it has 6 O at 2.08 to 2.22 Å, where Ge had 6 O at 1.90 Å.", "At a charge of 0, DD-RSH-CAM leaves a force of 0.9 eV/Å, net of any in the perfect cell, on an atom, so that state might gain up to some tenths of an eV by relaxing. With self-interaction taken out, the study in r²SCAN traps a hole 1.52 eV from the valence-band top, at a charge of −1. Methods can differ by half an eV or more on such a carrier, even on one structure.", "No run was made at a positive charge, since the search stops where PBEsol shows no level of the defect's own for more holes, so such a state isn't ruled out.", "Except in the state with two separate holes, each charge's spin was chosen at a k-point that splits degenerate levels, and in PBEsol unless another came close there, so a higher one may be the true one. Only the nearest neighbours are listed, so longer bonds may be left out.", "The remaining notes are on the crystal's structure and ground state.", "The crystal lies 65 meV per atom above another structure of this formula, one from the Materials Project in space group I4_1/a."]}, "run_times": {"this_property": ["Our DFT code, r²SCAN DFPT permittivity and Born charges with their ground state (20 atoms, 72 k-points, further k-points of its own for the field's response): 26 s on 16 vCPUs (AMD EPYC).", "Our DFT code, RPA@r²SCAN dielectric matrix at one q-point with its ground state (20 atoms, 4 k-points, 864 empty bands, 150 eV screening cutoff): 18 s on 16 vCPUs (AMD EPYC).", "Our DFT code, DD-RSH-CAM single point (20 atoms, 54 k-points): 56 s on 16 vCPUs (AMD EPYC).", "Our DFT code, r²SCAN single point (20 atoms, 54 k-points): 9 s on 4 vCPUs (AMD EPYC).", "Our DFT code, HSE06 single point (20 atoms, 54 k-points): 46 s on 16 vCPUs (AMD EPYC).", "Our DFT code, r²SCAN single point with band energies (20 atoms, 96 k-points, bands at 4 k-points): 15 s on 4 vCPUs (AMD EPYC).", "Our DFT code, r²SCAN DFPT Γ-point phonons, permittivity and Born charges with their ground state (20 atoms, 72 k-points, further k-points of its own for the field's response): 61 s on 16 vCPUs (AMD EPYC).", "pydefect, finite-size charge corrections, 18 runs: 2 to 3 s each on 4 vCPUs, summing to 40 s.", "Its runs, timed or not, include those on the perfect crystal, and the semilocal search for the defect's structures."]}}